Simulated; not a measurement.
{"molecule": "CuBr", "what": "The cross section and rate for the ionisation of copper monobromide by electrons, with its polarisability, in the gas", "formula": "BrCu", "about": "Each species is calculated as one molecule in vacuum, in its lowest form found. Molecules are chosen to fill series, and some have never been made.", "series": ["The ions of MBr, in the gas", "The ions of CuX, in the gas"], "method": {"structure": "The lowest form found of the neutral, a singlet, from starts that the learned potential OrbMol-v2 proposed. It was relaxed in ωB97X-D3(BJ), in PySCF.", "cross_section": "The binary-encounter-Bethe (BEB) model of Kim and Rudd (Phys. Rev. A 50, 3954), a formula with no fitted constant, on the binding and kinetic energies of Hartree–Fock orbitals from PySCF 2.15.1. Those are in def2-TZVP. The level with the largest share (91%) of the orbital that ωB97X-D3(BJ)'s ion lacks is moved to ωB97M-V's vertical ionisation energy, as is any that lies above that, and the others keep Hartree–Fock's energies, which are often too deep. The rates depend strongly on those levels, so they're rougher than the peak. It's the total over all the ions that a collision gives, but leaves out excitation followed by autoionisation. Orbitals of like energies are listed together. Atoms beyond Ne have that basis uncontracted, and SBKJC core potentials, after Huo and Kim (Chem. Phys. Lett. 319, 576). Ionisation from those cores is left out.", "on_G₀W₀'s_levels": "The same sum, on ωB97X-D3(BJ)'s orbitals in that basis, with their binding energies from PySCF's G₀W₀ (density-fitted, by analytic continuation), and with no level moved. Each estimates a band of the photoelectron spectrum, without spin–orbit coupling, though beyond about 20 eV a real band often breaks up into satellites. Levels that DFT puts deeper than 40 eV only keep DFT's energies, and are marked so. A level's make-up is Löwdin's, in the free atoms' orbitals.", "dipole_and_polarisability": "ωB97M-V without its VV10 term, in PySCF, with all electrons in x2c-TZVPPall and diffuse functions. The polarisability is the electronic part alone, from the dipole in small static fields."}, "checks_against_measurements": ["On 1 measured peak cross section of a transition metal's compound, BEB on Hartree–Fock's levels is off by 0.30 Å² (2.0%), but that is too few to judge. BEB on G₀W₀'s levels is off by 9.7%.", "The rates, and the cross sections away from the peak, aren't checked.", "On 23 measured first photoelectron bands of transition metals' compounds (mostly closed shells), G₀W₀ is off by a mean of 0.25 eV (2.6%) and at most 0.7 eV, which passes the limit of 5% that was set beforehand. Their deeper levels aren't checked.", "On 16 measured polarisabilities (of hydrides, halides, three metallocenes and OsO4), ωB97M-V is off by a mean of 0.31 Å³ (3.6%), which passes the limit of 6% that was set beforehand, as do its trends. It had no case like this one, so this counts as unchecked."], "vertical_ionisation_energy_eV": {"ωB97M-V": 9.48, "PBE0-D3(BJ)": 9.46, "r²SCAN-D4": 9.36, "B2GP-PLYP-D3(BJ)": 9.55, "CCSD(T)": 9.56}, "Hartree–Fock_orbitals_[binding_eV,kinetic_eV,electrons]": [[9.8, 27.1, 4, "moved to the ionisation energy"], [10.5, 41.1, 2], [14.7, 223.6, 2], [14.7, 250.0, 8], [26.0, 14.7, 2], [93.1, 137.0, 6], [141.7, 72.0, 2]], "BEB_cross_section_Å²": {"10 eV": 0.171, "12 eV": 0.999, "15 eV": 2.21, "20 eV": 3.95, "30 eV": 5.98, "50 eV": 7.5, "70 eV": 7.75, "100 eV": 7.52, "200 eV": 6.2, "500 eV": 3.95, "1000 eV": 2.52}, "its_peak": {"eV": 70, "Å²": 7.75}, "BEB_rate_coefficient_for_Maxwellian_electrons_m³_per_s": {"kT = 2 eV": {"value": 4.3e-16, "with_the_methods'_highest_and_lowest_ionisation_energies": [4.1e-16, 4.6e-16]}, "kT = 3 eV": {"value": 2.9e-15, "with_the_methods'_highest_and_lowest_ionisation_energies": [2.8e-15, 3e-15]}, "kT = 5 eV": {"value": 1.5e-14, "with_the_methods'_highest_and_lowest_ionisation_energies": [1.5e-14, 1.6e-14]}, "kT = 10 eV": {"value": 6.5e-14, "with_the_methods'_highest_and_lowest_ionisation_energies": [6.4e-14, 6.7e-14]}}, "on_G₀W₀'s_levels": {"G₀W₀_levels_[binding_eV,kinetic_eV,electrons,make-up]": [[9.5, 58.5, 4, "85% Br 4p"], [10.1, 114.9, 2, "44% Br 4p, 38% Cu 3d"], [11.2, 257.7, 4, "100% Cu 3d"], [11.6, 215.6, 4, "86% Cu 3d"], [12.0, 146.9, 2, "57% Cu 3d, 40% Br 4p"], [22.6, 14.6, 2, "94% Br 4s"], [79.5, 136.8, 6, "100% Cu 3p", "DFT's"], [123.2, 71.8, 2, "100% Cu 3s", "DFT's"]], "BEB_cross_section_Å²": {"10 eV": 0.0919, "12 eV": 0.651, "15 eV": 1.73, "20 eV": 3.18, "30 eV": 5.15, "50 eV": 6.93, "70 eV": 7.5, "100 eV": 7.62, "200 eV": 6.74, "500 eV": 4.51, "1000 eV": 2.92}, "its_peak": {"eV": 92, "Å²": 7.63}, "BEB_rate_coefficient_for_Maxwellian_electrons_m³_per_s": {"kT = 2 eV": 3.1e-16, "kT = 3 eV": 2.2e-15, "kT = 5 eV": 1.2e-14, "kT = 10 eV": 5.6e-14}, "agreement": "Its first level, at 9.52 eV, is 1% below ωB97M-V's vertical ionisation energy without its spin–orbit shift. Its peak is 2% below that on Hartree–Fock's levels, and its rate at kT = 3 eV is 25% below theirs."}, "in_ωB97M-V": {"dipole_moment_D": 5.03, "mean_polarisability_Å³": 6.89}, "atoms_in_ωB97X-D3(BJ)_Å": "Cu 0.000 0.000 0.000; Br 0.046 0.802 2.059", "notes_on_the_results": {"doubts": ["The spin–orbit shift, which is only rough for a transition metal's ions, is 0.15 eV for the vertical ionisation energy."]}, "run_times": ["ωB97X-D3(BJ) relaxations of a neutral species, with its vibrations, and its single points in four functionals and with spin–orbit coupling, and its ions at that structure, its Hartree–Fock orbitals and its dipole in small fields, in PySCF (2 atoms): 162 s on 4 vCPUs (AMD EPYC).", "ωB97X-D3(BJ) single points of a neutral and its cation, with the neutral's Hartree–Fock orbitals and G0W0 levels, in PySCF (2 atoms): 34 s on 4 vCPUs (Intel Xeon)."]}